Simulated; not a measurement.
{"formula": "MgRh2Sn4", "space_group": "R-3m", "property": "optical response and colour of a metal", "method": {"name": "r²SCAN", "program": "dft", "known_error": "In our tests on 21 metals, its reflectance near 633 nm missed the measured one by 4 percentage points in the median, but by 19 to 28 in copper, TiN and AuAl₂, and in an earlier test by 38 in VN."}, "notes": ["The spectrum is that of independent particles, without local fields or spin–orbit coupling. The free electrons' damping isn't calculated, but taken as 0.1 eV. The transitions between bands are smeared by 0.1 eV, and their lifetimes, which would smooth peaks and dips, are left out.", "A reflectance is a flat surface's at normal incidence, and the colour is that of its mirror reflection in daylight. They and ε are means over polarisations. The film is free-standing and has that mean ε, and the sunlight is AM1.5G. The sphere is far smaller than the wavelength, and a value for a range is a mean over photon energy. The dip is the lowest clear local minimum from 390 to 750 nm, and its place is only rough.", "The lowest plasmon is taken as the first energy at which ε₁ rises through zero with an ε₂ under 2, or under 5 if that zero is sharp. The strongest peak of energy loss can lie far higher. Over 8 eV ε₁ often grazes zero, so the plasmon can be many eV wide, and another zero could have counted. Its energy hasn't been tested against measurement."], "values": {"unscreened_plasma_energy_of_free_electrons_eV": 5.29, "least_unscreened_plasma_energy_over_polarisations_eV": 3.1, "polarisation_of_plasmon_and_onset": "across c", "lowest_plasmon_eV": 14.52, "interband_onset_eV": null, "reflectance_percent": {"450 nm": 49, "550 nm": 45, "633 nm": 56, "650 nm": 58}, "permittivity_at_633_nm": {"ε1": -4.4, "ε2": 12}, "dip_in_reflectance": {"wavelength_nm": 520, "reflectance_percent": 44}, "interband_ε2": {"0.5 eV": 63, "0.75 eV": 56, "1 eV": 26, "1.25 eV": 17, "1.5 eV": 12, "2 eV": 11, "3 eV": 11, "5 eV": 8.1}, "plasmonic_quality_−ε1/ε2_at_633_nm": 0.38, "colour_CIELAB": {"L*": 74, "a*": 8, "b*": -1, "C*": 8}, "sunlight_absorbed_by_an_opaque_piece_percent": 38, "daylight_through_a_10_nm_film_percent": 37, "width_of_hyperbolic_range_eV": 0.0, "absorption_of_a_small_sphere_in_water_um2_per_um3": {"400 to 700 nm": 20, "700 to 1350 nm": 5.6}, "mean_interband_ε2_from_800_to_2500_nm": 34}, "structure": {"cell": {"a": 4.395, "c": 27.497}, "sites": [["Mg", "3a", 0, 0, 0], ["Rh", "6c", 0, 0, 0.0989], ["Sn", "6c", 0, 0, 0.2], ["Sn", "6c", 0, 0, 0.3965]], "relaxed_in": "r²SCAN", "starting_structure": "a calculated one from the Alexandria database"}, "ground_state": {"method": "r²SCAN", "program": "dft", "energy_above_hull_meV_per_atom": 27, "magnetic_order": "none"}, "notes_on_the_results": {"notes": ["The free electrons' plasma energy is 5.29 eV (6.1 across c and 3.1 along c). The plasmon is given for light polarised across c, where the crystal conducts best. With the transitions between bands, the lowest plasmon lies at 14.52 eV, where that polarisation's ε₁ rises through zero and ε₂, with the free electrons' part, is 0.68.", "Up to 8 eV, the mean ε₂ of the transitions between bands has a local peak of 14 at 2.7 eV. For light polarised across c, the ε₂ of the transitions between bands is already over 1 at 0.3 eV, the lowest energy that is looked at, so no onset is given. A clear window, in which it stays under 1 just above the plasmon, is looked for only where the plasmon lies under 5 eV.", "At 633 nm, by axis, ε is −6.8 + 10i across c and 0.30 + 14i along c. Depending on the polarisation, it reflects 60% across c and 48% along c, a contrast of 13 points by the unrounded values.", "The absorption of a small sphere of it in water has no strong, clear peak between 0.5 and 5 eV, but rises to 55 μm² per μm³ by 5 eV. The sphere's plasmon needs ε₁ near −3.5 and a small ε₂.", "From 1.45 eV to 3.46 eV, ε₁ is negative for one polarisation and positive for another, and that is the widest of several such stretches. But to count as hyperbolic it has to be larger in size than ε₂ in both, and no such range is 0.05 eV wide. Within that stretch it comes nearest at 1.64 eV, where ε is −12 + 12i across c and 7.6 + 15i along c."]}, "run_times": {"this_property": ["r²SCAN single point with independent-particle optics (7 atoms, 400 k-points, 106 bands, k·p interpolation between the k-points): 57 s on 4 vCPUs (AMD EPYC)."]}}